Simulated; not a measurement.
{"formula": "Sc2Rh5In", "space_group": "Pbam", "property": "plasma frequency and Fermi velocity", "method": {"name": "r²SCAN", "program": "The DFT code and BoltzTraP2 26.3.1", "known_error": "In our tests on 28 metals, its plasma frequencies missed the measured ones by 13% in the median and were mostly too high, most of all in the magnets Fe and FeSn, at 1.7 and 2.6 times the measured."}, "notes": ["BoltzTraP2 interpolated the bands from 972 irreducible k-points. The sums over the Fermi surface are at 300 K, without spin–orbit coupling. The plasma frequency is Drude's, unscreened. All electrons are taken to have one mean free path λ, which isn't calculated. Correlations that make electrons heavier are left out."], "values": {"plasma_frequency_eV": 3.01, "rms_fermi_velocity_1e5_m_per_s": 2.86, "resistivity_times_mean_free_path_1e-16_ohm_m2": 17.4, "lowest_plasma_frequency_eV": 2.86, "highest_plasma_frequency_eV": 3.14, "resistivity_times_mean_free_path_along_best_axis_1e-16_ohm_m2": 16.7, "resistivity_times_mean_free_path_along_worst_axis_1e-16_ohm_m2": 18.0}, "structure": {"cell": {"a": 5.506, "b": 10.973, "c": 4.133}, "sites": [["Sc", "4g", 0.1937, 0.1386, 0], ["Rh", "2b", 0, 0, 0.5], ["Rh", "4g", 0.2097, 0.3819, 0], ["Rh", "4h", 0.0528, 0.7556, 0.5], ["In", "2d", 0, 0.5, 0.5]], "relaxed_in": "r²SCAN", "starting_structure": "a calculated one from the Alexandria database"}, "ground_state": {"method": "r²SCAN", "program": "dft", "energy_above_hull_meV_per_atom": 50, "magnetic_order": "none"}, "notes_on_the_results": {"notes": ["The plasma frequency is 3.14 eV along a, 3.03 along c and 2.86 along b, with a root mean square of 3.01. On their own k-mesh, these sums have 0.66 states per eV and atom at the Fermi level.", "The resistivity times λ is 16.7 × 10⁻¹⁶ Ω m² along c, 17.4 along a and 18.0 along b, with a harmonic mean of 17.4."]}, "run_times": {"this_property": ["r²SCAN single point with band energies, 8 runs (16 atoms, 180 k-points): from 14 s (bands at 64 k-points) to 41 s (bands at 320 k-points) on 16 vCPUs (Intel Xeon), summing to 3.9 min.", "BoltzTraP2, band interpolation and Boltzmann transport, 4 runs (16 atoms, 11 bands): from 4 s (150 irreducible k-points) to 8 s (972 irreducible k-points) on 4 vCPUs (Intel Xeon), summing to 22 s.", "Together these used 64 vCPU-minutes."]}}